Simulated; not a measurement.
{"formula": "Sr2ZrO4", "space_group": "Pbam", "property": "point defect", "of": {"defect": "Sr vacancy"}, "method": {"name": "HSE06 supercell at one k-point, with the atoms held where r²SCAN left them after a search in PBEsol, and corrected for its size", "program": "VASP 6.6.1, with our DFT code for the band gap and the permittivities, and pydefect 0.10.1 for the correction", "known_error": "This sort of defect wasn't checked systematically, but donors' levels deeper than 0.1 eV were 0.3 eV from measured ones on average, and anion vacancies' 0.5 eV; it binds localised holes less deeply than our study in r²SCAN, by up to 2 eV in the widest gaps."}, "notes": ["Charges from +4 to −2 were calculated, in a supercell of 84 atoms whose images lie 11.8 Å apart. There, at one mean-value k-point, away from Γ, VASP relaxed 45 defect structures with PBEsol, and then, with r²SCAN, the best at each charge that the defect held. A relaxation stops, often at its first step in the second functional, once it is predicted to gain under 4 meV more in the first or 8 meV in the second, and that gain is counted. One that runs out of steps may have up to 50 meV left. The size correction (after Kumagai and Oba) uses a static permittivity of 12 to 50 by axis.", "At a charge of 0 or above, the vacancy's holes can bond the anions around it in many ways. So further starting structures brought those anions together, or moved one towards the empty site. The most promising new structures, if any, were also relaxed in r²SCAN, and count where it finds them clearly lower. A still lower one isn't ruled out.", "Only the nearest neighbours are listed, so longer bonds may be left out.", "The remaining notes are on the crystal's structure and ground state.", "The gap in r²SCAN is typically 20 to 30% too narrow, by our tests."], "caution": "Some of these results are doubtful; see the notes after them.", "values": {"host_band_gap_eV": 5.11, "stable_charges": null, "transition_levels": [{"charges": "+4/+2", "above_valence_band_eV": 0.36, "below_conduction_band_eV": 4.75}, {"charges": "+2/+1", "above_valence_band_eV": 0.8, "below_conduction_band_eV": 4.31}, {"charges": "+1/-2", "above_valence_band_eV": null, "below_conduction_band_eV": null}]}, "structure": {"cell": {"a": 6.052, "b": 10.252, "c": 3.381}, "sites": [["Sr", "4g", 0.0669, 0.3204, 0], ["Zr", "2b", 0, 0, 0.5], ["O", "4g", 0.2146, 0.0458, 0], ["O", "4h", 0.1322, 0.8139, 0.5]], "relaxed_in": "r²SCAN", "starting_structure": "a calculated one from the Open Quantum Materials Database"}, "ground_state": {"method": "r²SCAN", "program": "our DFT code", "energy_above_hull_meV_per_atom": 30, "magnetic_order": "none"}, "notes_on_the_results": {"notes": ["VASP then ran HSE06 on seven of the defect's structures and on the perfect cell, with the atoms held. Those are the states that were stable in r²SCAN or might become so, and the hybrid hasn't tested any other charge. The valence-band top is the perfect cell's highest level, moved by r²SCAN's step from its k-point to the true top, and the gap of 5.1 eV is HSE06's by our DFT code.", "The study in r²SCAN has these doubts. The closed shell at a charge of 0 came out unstable beside a stable open one, from whose structure it wasn't started. So a lower form or spin of it may have been missed, and its energy and levels aren't settled. By this method a hole also traps itself in the perfect crystal, by 0.61 eV, so no more than the rest of its depth binds it to the defect. The hybrid ran only on its structures, so a level beside a charge of 0 isn't settled here either.", "As the Fermi level rises through the gap, the defect's charge seems to go from +4 to +2, then +1, then −2. (+4/+2) lies 0.36 eV above the valence-band top and 4.75 eV below the conduction-band bottom. It takes more than one electron at once (negative U), and there the charge +3 lies 1.85 eV higher. (+2/+1) lies 0.80 eV above the valence-band top and 4.31 eV below the conduction-band bottom. (+1/−2) isn't settled, and came out 1.05 eV above the valence-band top and 4.06 eV below the conduction-band bottom. It takes more than one electron at once (negative U), and there the charge 0 lies 0.12 eV higher and −1 lies 0.18 eV higher.", "Counting from the valence-band top, the study from r²SCAN's energies, in the same gap, has (+4/+2) at 0.28 eV; (+2/+1) at 0.75 eV; (+1/−1) at 0.88 eV; (−1/−2) at 1.16 eV. That study's energy at a charge of −1 isn't plain r²SCAN's, whose self-interaction tends to spread a carrier. The trapped hole's energy is taken from its orbital, as calculated in the same structure without that carrier. Not all of that study's levels are settled.", "At a charge of −2, its 7 nearest O (at first 2.49 to 2.95 Å away) move about 0.15 Å outwards. At a charge of +1, with one unpaired electron and 93% of the atoms' spin on two O, one O atom nearby moves 1.9 Å, and then has 1 O at 1.34 Å. At a charge of +2, one O atom nearby moves 2.3 Å, into the empty site, and then has 2 O at 1.50 Å. At a charge of +4, one O atom nearby moves 2.6 Å, into the empty site, and then has 2 O at 1.43 to 1.47 Å, while one other O atom moves 2.3 Å towards the site, and 4 atoms have between them formed 3 O–O bonds of 1.43 to 1.47 Å.", "At a charge of +4, HSE06 leaves a force of 1.4 eV/Å, net of any in the perfect cell, on an atom, so that state might gain up to some tenths of an eV by relaxing. With self-interaction taken out, the study in r²SCAN traps a hole 1.16 eV from the valence-band top, at a charge of −1. Methods can differ by half an eV or more on such a carrier, even on one structure.", "In the study in r²SCAN, the last hole at a charge of +4 and +2 is bound hardly more deeply, if at all, than one that traps itself in the perfect crystal, which gains 0.61 eV with its self-interaction avoided. So it may belong or pass to the host, and those charges may not be stable. HSE06 often makes so wide a gap too narrow, by a few tenths of an eV or, in the widest, by over 2 eV, so levels may lie further from one edge or both than is given, and one just inside the true gap may be missed.", "The remaining notes are on the crystal's structure and ground state.", "Another structure of this formula, one built by analogy in space group P4_2/ncm, lies 15 meV per atom below the crystal."]}, "run_times": {"this_property": ["Our DFT code, r²SCAN single point (14 atoms, 48 k-points): 11 s on 4 vCPUs (AMD EPYC).", "Our DFT code, HSE06 single point with band energies (14 atoms, 30 k-points, bands at 3 k-points): 43 s on 16 vCPUs (AMD EPYC).", "Our DFT code, r²SCAN single point with band energies (14 atoms, 135 k-points, bands at 4 k-points): 17 s on 4 vCPUs (AMD EPYC).", "Our DFT code, r²SCAN DFPT Γ-point phonons, permittivity and Born charges with their ground state (14 atoms, 48 k-points, further k-points of its own for the field's response): 21 s on 16 vCPUs (AMD EPYC).", "pydefect, finite-size charge corrections, 49 runs: 1 to 4 s each on 4 vCPUs, summing to 2.3 min.", "Its runs, timed or not, include those on the perfect crystal, and the semilocal search for the defect's structures."]}}